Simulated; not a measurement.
{"formula": "TlCuF4", "space_group": "I4/mcm", "property": "relaxed structure and formation energy", "method": {"name": "r²SCAN", "program": "our DFT code", "known_error": "On oxides and halides in our tests, it missed measured formation enthalpies by 0.07 eV per atom and volumes by 1% on average. Its competing phases and elements may have used any of our builds. Put on one zero, their energies agreed within 0.13 meV per atom in nine of ten, but about one magnetic run in fifty ended in another state."}, "notes": ["A learned potential took the relaxation's first steps, and DFT finished it. No distortion of lower symmetry was looked for, except any that an order of spins or orbitals brings, so the crystal may be unstable against one.", "The values with spin–orbit coupling rest on a further run, with no atom moved and the spins started along c. All the others leave it out. In our tests on six compounds, our DFT code and VASP differed by 0.01 eV per atom on average in the coupling's effect on the formation energy.", "The hull is built from a list of measured and predicted phases of these elements, in the same method. Most of those were relaxed by a learned potential and then loosely by DFT, which in a few left the potential's cell as it was.", "In our tests the cohesive energies of 22 transition metals missed by 0.4 eV per atom on average, and a compound carries its elements' errors in proportion.", "Without spin–orbit coupling, which lowers free atoms of Tl, Pb, Bi and Po, the cohesive energy is too high.", "The states at the Fermi level are averaged over about 0.1 eV.", "The formation energy is relative to hcp Tl, fcc Cu and F₂ molecules.", "Our list of phases has no other structure of this formula, so none was compared.", "Without a U, r²SCAN can turn an insulating oxide or halide with moments into a metal.", "r²SCAN can give a metal moments that are too large, or that the real one lacks, and can choose the wrong order."], "caution": "Some of these results are doubtful; see the notes after them.", "structure": {"cell": {"a": 5.586, "c": 10.559}, "sites": [["Tl", "4a", 0, 0, 0.25], ["Cu", "4d", 0, 0.5, 0], ["F", "16l", 0.1723, 0.6723, 0.1251]], "relaxed_in": "r²SCAN", "before_relaxation": {"source": "a calculated one from the Alexandria database", "space_group": "I4/mcm", "cell": {"a": 5.649, "c": 10.721}, "sites": [["Tl", "4a", 0, 0, 0.25], ["Cu", "4d", 0, 0.5, 0], ["F", "16l", 0.173, 0.673, 0.1262]]}}, "values": {"formation_energy_eV_per_atom": -1.856, "energy_above_hull_meV_per_atom": 73, "cohesive_energy_eV_per_atom": 3.44, "band_gap_eV": 0.0, "states_at_fermi_level_per_eV_per_atom": 0.21, "unenhanced_sommerfeld_coefficient_mJ_per_K2_per_mol_of_atoms": 0.49, "density_g_per_cm3": 6.93, "volume_Å3_per_atom": 13.73, "magnetic_order": "ferromagnetic", "kind_of_order_is_decided_in_this_method": false, "net_moment_μB_per_formula_unit": 0.62, "formation_energy_with_spin_orbit_eV_per_atom": -1.827, "band_gap_with_spin_orbit_eV": 0.0, "states_at_fermi_level_with_spin_orbit_per_eV_per_atom": 0.2, "dimensions_of_bonding": 3, "is_polar": false, "nearest_neighbours_Å": {"Cu–F": 1.9, "Tl–F": 2.45}, "neighbours": {"Tl": "8 F at 2.45 Å [TlF₈ square antiprism]", "Cu": "4 F at 1.90 Å [CuF₄ square]", "F": "1 Cu at 1.90 Å and 2 Tl at 2.45 Å"}, "shortest_distances_of_other_pairs_Å": {"Tl–Cu": 3.84, "Tl–Tl": 3.95, "Cu–Cu": 3.95}, "lowest_mixture_of_other_formulas": [{"formula": "Tl2F5", "space_group": "P6_3mc", "share_of_atoms": 0.389, "formation_energy_eV_per_atom": -2.025, "structure_is_by_analogy": true}, {"formula": "CuF2", "space_group": "P2_1/c", "share_of_atoms": 0.333, "formation_energy_eV_per_atom": -1.833, "structure_is_from": "the Materials Project"}, {"formula": "TlCuF3", "space_group": "I4/mcm", "share_of_atoms": 0.278, "formation_energy_eV_per_atom": -1.91, "structure_is_from": "our own calculations"}], "energy_above_that_mixture_meV_per_atom": 73}, "notes_on_the_results": {"notes": ["Through its 8 F, Tl shares edges with 4 Tl, and corners with 8 Cu. Through its 4 F, Cu shares corners with 8 Tl.", "The magnetic order is undecided, since the lowest states are too close to rank with confidence.", "It has no gap, as the valence and conduction bands overlap, by at least 0.64 eV.", "With spin–orbit coupling it has no gap, as the valence and conduction bands, of both spins together, overlap by at least 0.33 eV. Without it there is none, as they overlap by at least 0.45 eV. The two overlaps come from different k-points, so a change in them needn't all be the coupling's."]}, "run_times": {"relaxation_and_ground_state": ["The learned potential PET-MAD, first guess at the structure, which DFT may not use (12 atoms): 12 s on 4 vCPUs (Intel Xeon).", "Our DFT code, r²SCAN single point, 6 runs (12 atoms): from 9 s (200 k-points, light settings) to 19 s (200 k-points, spin-polarised, light settings) on 4 vCPUs (Intel Xeon), summing to 84 s.", "Our DFT code, r²SCAN single point, 10 runs (spin-polarised): from 9 s (24 atoms, 100 k-points, light settings) to 85 s (48 atoms, 216 k-points) on 16 vCPUs (Intel Xeon), summing to 4.2 min.", "Our DFT code, r²SCAN relaxation (12 atoms, 245 k-points, spin-polarised, 7 steps): 15 s on 16 vCPUs (Intel Xeon).", "Our DFT code, r²SCAN single point with band energies, 3 runs (12 atoms, 864 k-points, spin-polarised): from 20 s (bands at 34 k-points) to 43 s (bands at 399 k-points) on 16 vCPUs (Intel Xeon), summing to 96 s.", "Our DFT code, r²SCAN single point with density of states (12 atoms, 147 k-points, 1,176-point k-mesh for the density of states, spin-polarised): 14 s on 16 vCPUs (Intel Xeon).", "Our DFT code, r²SCAN+SOC single point with density of states (12 atoms, 147 k-points, 1,176-point k-mesh for the density of states): 45 s on 16 vCPUs (Intel Xeon).", "Our DFT code, r²SCAN+SOC single point with band energies (12 atoms, 147 k-points, bands at 14 k-points): 12 s on 16 vCPUs (Intel Xeon).", "Together these used 2.0 vCPU-hours."]}}